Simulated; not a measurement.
{"formula": "CsTiO(AsO4)", "space_group": "Pna2_1", "property": "band gap", "method": {"name": "HSE06, without phonons or spin–orbit coupling, but for the values that name the coupling", "program": "dft"}, "structure": {"cell": {"a": 13.499, "b": 6.885, "c": 10.691}, "sites": [["Cs", "4a", 0.1111, 0.1961, 0], ["Cs", "4a", 0.1139, 0.7862, 0.2426], ["Ti", "4a", 0.1294, 0.502, 0.5869], ["Ti", "4a", 0.2517, 0.2613, 0.3372], ["As", "4a", -0.0002, 0.6709, 0.8327], ["As", "4a", 0.1774, 0.0042, 0.5804], ["O", "4a", 0.0156, 0.4809, 0.4528], ["O", "4a", 0.015, 0.5402, 0.7001], ["O", "4a", 0.1038, 0.1947, 0.3088], ["O", "4a", 0.1012, 0.8125, 0.8563], ["O", "4a", 0.1102, 0.2034, 0.6169], ["O", "4a", 0.1122, 0.804, 0.5416], ["O", "4a", 0.2165, 0.4403, 0.4541], ["O", "4a", 0.217, 0.5648, 0.7024], ["O", "4a", 0.2465, 0.4546, 0.2023], ["O", "4a", 0.2449, 0.5492, 0.9583]], "relaxed_in": "r²SCAN", "starting_structure": "a measured one from the Crystallography Open Database"}, "values": {"band_gap_eV": 4.73, "gap_type": "direct", "valence_top_at": "Γ", "conduction_bottom_at": "Γ", "least_direct_gap_eV": 4.73, "band_gap_with_spin_orbit_eV": 4.73}, "ground_state": {"method": "r²SCAN", "program": "dft", "energy_above_hull_meV_per_atom": 0, "band_gap_eV": 3.53, "magnetic_order": "none"}, "notes_on_the_results": {"notes": ["Spin–orbit coupling doesn't change the gap in r²SCAN on this structure, and so is taken not to change HSE06's."], "on_the_method": {"known_error": "In our tests on 35 oxides of early transition metals to which it gave over 4 eV, HSE06's gap was always wider than the measured one, mostly an edge of absorption, by 1.0 eV on average."}}, "run_times": {"this_property": ["HSE06 single point with band energies (64 atoms, 8 k-points, bands at 5 k-points): 2.5 min on 32 vCPUs (Intel Xeon).", "r²SCAN+SOC single point with band energies (64 atoms, 12 k-points, with a search for the band edges over many further k-points): 27 min on 16 vCPUs (Intel Xeon).", "Together these used 8.6 vCPU-hours.", "Of these, the runs added for a study of the band edges with spin–orbit coupling (methods run: r²SCAN+SOC) used 7.3 vCPU-hours.", "A calculation may also rest on runs that weren't added for it."]}}